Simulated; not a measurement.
{"formula": "KIF", "space_group": "I4/mmm", "property": "spin–orbit splittings at the band edges", "method": {"name": "r²SCAN with spin–orbit coupling", "program": "dft", "known_error": "In our tests on 11 semiconductors with no atom heavier than tellurium, r²SCAN's split-off energies were typically 5% under the measured ones (in Carrier and Wei, arXiv:cond-mat/0403409), while its gaps are usually too narrow, and its spin splittings have had only one test against measurement (Sakano et al., arXiv:1205.3005)."}, "notes": ["The bands, and so the gap, were made self-consistent with spin–orbit coupling, with no atom moved.", "The crystal has an inversion, which with time reversal keeps every level twofold, so no band's spins are split.", "Coordinates of k are in the reciprocal axes of the conventional cell.", "The remaining notes are on the crystal's structure and ground state.", "The gap of a halide in r²SCAN+rVV10 is typically 25 to 35% too narrow, by our tests."], "structure": {"cell": {"a": 3.971, "c": 20.497}, "sites": [["K", "4e", 0, 0, 0.1815], ["I", "4e", 0, 0, 0.4333], ["F", "4e", 0, 0, 0.306]], "relaxed_in": "r²SCAN+rVV10", "starting_structure": "a calculated one from the Alexandria database"}, "values": {"r²SCAN_gap_without_the_coupling_eV": 1.28, "r²SCAN_gap_with_the_coupling_eV": 1.23, "valence_top_at": "zone-boundary point k = (0, 0, 1)", "conduction_bottom_at": "zone-boundary point k = (0, 0, 1)", "valence_spin_splitting_meV": 0, "valence_spin_splitting_coefficient_α_eV_Å": 0, "conduction_spin_splitting_meV": 0, "conduction_spin_splitting_coefficient_α_eV_Å": 0}, "ground_state": {"method": "r²SCAN+rVV10", "program": "dft", "energy_above_hull_meV_per_atom": 65, "magnetic_order": "none"}, "notes_on_the_results": {"notes": ["Without the coupling, neither edge is a threefold level that lies clear of the other bands, so no split-off energy is given."]}, "run_times": {"this_property": ["r²SCAN single point, 2 runs (6 atoms): 6 s (64 k-points) and 11 s (256 k-points) on 4 vCPUs (Intel Xeon).", "r²SCAN single point with band energies, 3 runs (6 atoms, 64 k-points): from 7 s (bands at 10 k-points) to 11 s (bands at 57 k-points) on 4 vCPUs (Intel Xeon), summing to 27 s.", "r²SCAN+SOC single point with band energies (6 atoms, 64 k-points, with a search for the band edges over many further k-points): 13 s on 16 vCPUs (Intel Xeon).", "Together these used 6.4 vCPU-minutes."]}}